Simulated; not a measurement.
{"formula": "NaAgBe2Cl6", "space_group": "C2/c", "property": "effective masses", "method": {"name": "r²SCAN without spin–orbit coupling or phonons, as the bare bands' conductivity masses, averaged over each edge's carriers at 300 K", "program": "The DFT code and BoltzTraP2 26.3.1", "known_error": "We have no test on bands as narrow as its holes', whose masses depend strongly on the functional, and whose real carriers often hop as small polarons, while in our tests the electrons' masses of 12 semiconductors were 8% off HSE06's."}, "notes": ["A carrier's mass is the harmonic mean over directions.", "The distance to the next band is the least at one k-point, among the states within 0.1 eV of the edge.", "Coordinates of k are in the reciprocal axes of the conventional cell.", "The remaining notes are on the crystal's structure and ground state.", "r²SCAN puts Cu's and Ag's filled d levels too high, so such a compound's gap is typically 1 to 2 eV too narrow, and can close."], "structure": {"cell": {"a": 12.208, "b": 11.625, "c": 6.218, "beta": 101.93}, "sites": [["Na", "4e", 0, 0.2103, 0.25], ["Ag", "4e", 0, 0.6039, 0.25], ["Be", "8f", 0.2071, 0.0831, 0.7853], ["Cl", "8f", 0.1254, 0.4118, 0.1581], ["Cl", "8f", 0.1377, 0.2265, 0.6507], ["Cl", "8f", 0.1496, 0.0558, 0.0781]], "relaxed_in": "r²SCAN", "starting_structure": "a calculated one from the Alexandria database"}, "values": {"electron_mass_mₑ": 0.56, "electron_masses_by_direction_mₑ": {"at 13° from the normal to the bc plane": 0.46, "along b": 0.52, "at 13° from c": 0.82}, "electron_density_of_states_mass_mₑ": 0.56, "effective_density_of_conduction_states_at_300_K_per_cm3": 1e+19, "conduction_bottom_at": "Γ", "distance_to_the_next_conduction_band_eV": 1.03, "hole_mass_mₑ": 12, "hole_masses_by_direction_mₑ": {"at 18° from the normal to the bc plane": 5.4, "along b": 20, "at 18° from c": 42}, "hole_density_of_states_mass_mₑ": 17, "effective_density_of_valence_states_at_300_K_per_cm3": 1.8e+21, "valence_top_at": "near k = (0.37, 0.26, −0.33)", "distance_to_the_next_valence_band_eV": 0.0}, "ground_state": {"method": "r²SCAN", "program": "dft", "energy_above_hull_meV_per_atom": 24, "magnetic_order": "none"}, "notes_on_the_results": {"notes": ["The valence band comes within 0.02 eV of its top at Γ too."]}, "run_times": {"this_property": ["r²SCAN single point with band energies, 5 runs (20 atoms, 24 k-points): from 5 s (bands at 46 k-points) to 36 s (bands at 264 k-points) on 16 vCPUs, summing to 2.1 min.", "r²SCAN single point with band energies (20 atoms, 24 k-points, bands at 1 k-point): 11 s on 4 vCPUs (Intel Xeon).", "BoltzTraP2, band interpolation and Boltzmann transport (20 atoms, 5 bands, 562 irreducible k-points): 3 s on 4 vCPUs (AMD EPYC).", "Together these used 35 vCPU-minutes."]}}